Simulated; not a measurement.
{"formula": "SrAg2MnS4", "space_group": "I-42m", "property": "magnetic moments under pressure", "method": {"name": "r²SCAN, from cells of slightly less and more volume with the shape and atoms relaxed, at 0 K", "program": "dft", "known_error": "In our tests of r²SCAN on three strongly magnetic metals, the net moment's fall with pressure was within 12% of the measured one in two of them, but three times too small in YFe₂, and in 29 crystals whose d ln m/d ln V was 1 or more, another meta-GGA found no magnetic order in half, and typically differed by a factor of two in the rest."}, "notes": ["The remaining notes are on the crystal's structure and ground state.", "Without a U, r²SCAN can turn an insulating sulfide or selenide with moments into a metal, as r²SCAN did GaV₄S₈ in our tests, though most such metals had no gap in HSE06 either.", "r²SCAN can give a metal moments that are too large, or that the real one lacks, and can choose the wrong order."], "caution": "Some of these results are doubtful; see the notes after them.", "values": {"log_moment_slope_with_log_volume": null, "hydrostatic_bulk_modulus_GPa": null}, "structure": {"cell": {"a": 6.801, "c": 7.513}, "sites": [["Ag", "4d", 0, 0.5, 0.25], ["Sr", "2a", 0, 0, 0], ["Mn", "2b", 0, 0, 0.5], ["S", "8i", 0.1992, 0.1992, 0.3338]], "relaxed_in": "r²SCAN", "starting_structure": "a calculated one from the Alexandria database"}, "ground_state": {"method": "r²SCAN", "program": "dft", "energy_above_hull_meV_per_atom": 80, "magnetic_order": "ferromagnetic"}, "notes_on_the_results": {"notes": ["Under pressure the cell's shape doesn't follow smoothly, so the numbers that follow may be far off, and don't count as results. With 2% less and more volume (steps of 0.02 in ln V), and the shape and atoms relaxed, in the same magnetic order, the pressure changes by +0.81 and −0.75 GPa, which is a bulk modulus of 39.1 GPa. Each 1% of volume changes a by 0.04% and c by 0.91%. The integral of the spin density's size, which is 0.62 μB per atom, changes by −2.62% when squeezed and by +1.43% when stretched. Those make no single slope, as where the spin state changes. The squeezed side alone gives a d ln m/d ln V of 1.31 and the stretched side 0.71, and neither counts as a result.", "The remaining notes are on the crystal's structure and ground state.", "The crystal's relaxation began in space group I222 with 8 atoms in the primitive cell, and ended within 0.03 Å of the higher symmetry of space group I-42m."]}, "run_times": {"this_property": ["r²SCAN relaxation in a fixed cell, 8 runs (8 atoms, 500 k-points, spin-polarised): from 24 s (3 steps) to 42 s (5 steps) on 16 vCPUs (AMD EPYC), summing to 4.2 min."]}}